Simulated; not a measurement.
{"formula": "Sr2LaSbO6", "space_group": "P2_1/c", "property": "quasiparticle band gap", "method": {"name": "G₀W₀ from r²SCAN, without phonons or spin–orbit coupling, but for the values that name the coupling", "program": "dft", "known_error": "In our tests on 25 oxides such as SnO₂, CaO and LaAlO₃, G₀W₀ from r²SCAN missed 12 measured band gaps by 0.4 eV on average, either way, and lay 0.3 above 13 edges of absorption."}, "notes": ["r²SCAN puts the empty f levels of La among the d levels and mixes the two, which GW on fixed orbitals can't undo. Where those states form the conduction bottom, the gap can come out too wide. In our tests on eleven such crystals, a start from HSE06 gave from 0.7 eV less to 0.5 more than one from r²SCAN, and 0.2 less in the median, where in other wide gaps it gives 0.2 to 0.5 more.", "For the gap with spin–orbit coupling, each band edge is moved as the coupling moves it in r²SCAN.", "Excitons absorb light below this gap: by some tens of meV in a covalent semiconductor, by up to several tenths of an eV in an oxide, and by 1 to 4 eV where molecular ions or separate groups, such as NO₂⁻ or VO₄³⁻, hold them.", "The DFT code gives the quasiparticle levels, and our own scripts extrapolate them in plane waves and k-points and interpolate them onto a denser mesh of k-points.", "Coordinates of k are in the reciprocal axes of the conventional cell."], "caution": "The crystal's structure or ground state is in some doubt; see the notes after the results.", "values": {"band_gap_eV": 6.18, "gap_type": "indirect", "valence_top_at": "zone-boundary point k = (0.5, 0, 0)", "conduction_bottom_at": "Γ", "least_direct_gap_eV": 6.35, "least_direct_gap_at": "Γ", "numerical_error_eV": 0.07, "quasiparticle_weight_at_valence_top": 0.77, "quasiparticle_weight_at_conduction_bottom": 0.83, "gap_between_the_same_states_in_r²SCAN_eV": 4.59, "gap_between_the_same_states_with_bare_exchange_eV": 13.9, "band_gap_with_spin_orbit_eV": 6.17, "least_direct_gap_with_spin_orbit_eV": 6.36}, "structure": {"cell": {"a": 5.907, "b": 6.055, "c": 10.266, "beta": 124.69}, "sites": [["Sr", "4e", 0.2618, 0.0444, 0.7492], ["La", "2a", 0, 0, 0], ["Sb", "2d", 0.5, 0, 0.5], ["O", "4e", 0.1792, 0.0369, 0.2742], ["O", "4e", 0.2745, 0.6859, 0.0463], ["O", "4e", 0.3758, 0.229, 0.0557]], "relaxed_in": "r²SCAN", "starting_structure": "a calculated one from the Materials Project"}, "ground_state": {"method": "r²SCAN", "program": "dft", "energy_above_hull_meV_per_atom": 0, "band_gap_eV": 4.49, "band_gap_with_spin_orbit_eV": 4.49, "magnetic_order": "none"}, "notes_on_the_results": {"notes": ["On 18 k-points, with the screening and the empty bands cut off at 100 eV, G₀W₀'s gap is an unconverged 5.83 eV. Extrapolating the mesh, from 8 and 18 points, changes that by +0.01 eV. Extrapolating the basis, by runs with harder PAW files and cutoffs of up to 260 eV on a coarser mesh, and by a remainder that is fitted to higher cutoffs in small cells, changes it by +0.34 eV. An edge lies between the mesh's points, where the correction is interpolated. The numerical error is about ±0.07 eV, mostly from the basis.", "Spin–orbit coupling changes r²SCAN's gap by under 0.02 eV.", "The remaining notes are on the crystal's structure and ground state.", "Learned potentials relaxed some other structures of this formula and put them higher, and DFT didn't calculate them, so one may still be lower."]}, "run_times": {"this_property": ["G₀W₀@r²SCAN quasiparticle energies with their ground state, 4 runs (20 atoms): from 33 s (2 k-points, 768 bands, 100 eV screening cutoff) to 2.2 min (2 k-points, 1,541 bands, 165 eV screening cutoff) on 4 vCPUs (Intel Xeon), summing to 4.8 min.", "G₀W₀@r²SCAN quasiparticle energies with their ground state, 2 runs (20 atoms): 53 s (18 k-points, 768 bands, 100 eV screening cutoff) and 93 s (2 k-points, 2,962 bands, 260 eV screening cutoff) on 16 vCPUs (Intel Xeon).", "r²SCAN single point with band energies (20 atoms, 36 k-points, bands at 7 k-points): 21 s on 4 vCPUs (Intel Xeon).", "r²SCAN+SOC single point with band energies (20 atoms, 36 k-points, with a search for the band edges over many further k-points): 26 s on 16 vCPUs (Intel Xeon).", "Together these used 66 vCPU-minutes."]}}